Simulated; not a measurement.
{"formula": "Ag3VSeS3", "space_group": "R3m", "property": "piezoelectric response", "method": {"name": "r²SCAN+rVV10, from the Berry phases and stresses of strained cells, the Born charges and the vibrations at Γ, at 0 K, with the response to a field in r²SCAN", "program": "dft", "known_error": "In our tests of r²SCAN on three crystals like wurtzite, d₃₃ was 2 to 20% from the measured one, and a soft crystal's coefficients, or those whose electrons' and atoms' parts largely cancel, can be much further off."}, "notes": ["The coefficients are the independent ones of one domain, in Voigt's notation, with x along a and y in the plane of a and b. e is for a held strain, and d for a free crystal. Both change sign in the inverted crystal.", "The remaining notes are on the crystal's structure and ground state.", "r²SCAN+rVV10 puts Cu's and Ag's filled d levels too high, so such a compound's gap is typically 0.6 to 1.1 eV too narrow, and can close."], "caution": "Some of these results are doubtful; see the notes after them.", "values": {"largest_longitudinal_e_C_per_m2": 0.08, "largest_longitudinal_d_pC_per_N": 8.4, "largest_shear_d_pC_per_N": 14.3, "size_of_hydrostatic_d_pC_per_N": 1.0, "largest_longitudinal_g_mV_m_per_N": 157, "largest_thickness_coupling_k2_percent": 0.4, "largest_shear_thickness_coupling_k2_percent": 1.9, "largest_clamped_film_e31f_C_per_m2": 0.13, "largest_harvesting_figure_GPa": 0.3, "e_C_per_m2": {"e15": -0.05, "e22": -0.06, "e31": -0.03, "e33": 0.07}, "d_pC_per_N": {"d15": -8.7, "d22": -5.7, "d31": -3.7, "d33": 8.4}, "elastic_constants_GPa": {"C11": 39.9, "C12": 20.0, "C13": 22.4, "C33": 28.0, "C44": 13.8, "C14": 6.4}}, "structure": {"cell": {"a": 8.577, "c": 9.94}, "sites": [["Ag", "9b", 0.1675, 0.8325, 0], ["V", "3a", 0, 0, 0.1646], ["Se", "3a", 0, 0, 0.4075], ["S", "9b", 0.1921, 0.8079, 0.7553]], "relaxed_in": "r²SCAN+rVV10", "starting_structure": "a calculated one from the Open Quantum Materials Database"}, "ground_state": {"method": "r²SCAN+rVV10", "program": "dft", "energy_above_hull_meV_per_atom": 81, "magnetic_order": "none"}, "notes_on_the_results": {"notes": ["The longitudinal e is largest in size along (x, y, z) = (0.00, 0.94, 0.34), at −0.08 C/m². Of that, +0.15 comes from the electrons with the atoms held, and −0.23 from the atoms' shifts, to which the vibration at 396 cm⁻¹ (53% V and 46% S, by kinetic energy) gives −0.13.", "A plate's most nearly longitudinal thickness vibration has a coupling k² of up to 0.4%, with the plate's normal along (x, y, z) = (0.00, 0.93, 0.37). Along it, the static permittivity with the cell held is 6.3, and the stiffness against stretching is 35 GPa. A shear thickness vibration's k² is up to 1.9%, with the normal along a. Its motion is along (x, y, z) = (0.00, 0.80, −0.60), with an e of 0.07 C/m² in size and a stiffness at zero field of 5.2 GPa. The static permittivity along that normal is 6.3.", "In a film that its substrate holds in the plane, the transverse coefficient e₃₁,f, which is the charge on its faces for a stretch in the plane, is up to 0.13 C/m² in size, with the film's normal along (x, y, z) = (0.00, −1.00, 0.03). With that normal, e₃₁,f is −0.13 C/m² for a stretch along (x, y, z) = (1.00, 0.00, 0.00), against −0.04 for one across that. Of the −0.13, +0.22 comes from the electrons with the atoms held, and −0.35 from the atoms' shifts, to which the vibration at 396 cm⁻¹ (53% V and 46% S, by kinetic energy) gives −0.22. The harvesting figure e₃₁,f²/ε is up to 0.30 GPa, with the normal along (x, y, z) = (0.00, −1.00, 0.03), where the film's relative permittivity is 6.4.", "In size, the largest longitudinal d is 8.4 pC/N, along c. The largest voltage coefficient g of a plate with electrodes on its faces, which is d over the free crystal's permittivity, both along its normal, is 157 mV m/N, along c. The largest shear coefficient of any cut is 14.3 pC/N in size, with the field along a, and the shear in a plane that contains the field. The hydrostatic coefficient, which is the polarisation that an equal pressure on all sides gives, is 1.0 pC/N in size. For a field along the polar axis, in whichever sense gives the larger result, the least of the three principal strain coefficients is −3.7 pC/N.", "No total e here reaches 0.1 C/m², and two programs' values can differ by 0.02 C/m², so e and the figures that follow from it are rough."]}, "run_times": {"this_property": ["r²SCAN+rVV10 finite-difference Γ-point phonons with their ground state (8 atoms, 112 k-points): 1.7 min on 16 vCPUs (Intel Xeon).", "r²SCAN DFPT permittivity and Born charges with their ground state (8 atoms, 112 k-points, further k-points of its own for the field's response): 21 s on 16 vCPUs (AMD EPYC).", "r²SCAN+rVV10 single point with Berry-phase polarisation, 5 runs (8 atoms, 6×6×6 k-mesh): 20 to 60 s each on 4 vCPUs (Intel Xeon), summing to 3.2 min.", "Together these used 45 vCPU-minutes."]}}